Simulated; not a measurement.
{"material": "amorphous SiO₂/largely crystalline HfO₂ with an oxide layer of Ti", "family": "dipole layers between amorphous silica and largely crystalline hafnia", "design": {"dopant": "Ti", "codopant": null, "share": 50}, "added_cations_1e14_per_cm2": {"Ti": 7.26}, "method": "Learned potentials made this structure. NEP89 quenched the two films, and PET-MAD relaxed them, and then, with every mass set to 25 u, melted the middle of the stack at 5000 K, held it at 3200 K for 4.5 ps, cooled it to 1400 K in 9 ps and then to 100 K, and relaxed it. r²SCAN at 500 eV (PAW, Γ point, dipole correction) then relaxed it for up to 12 steps, towards 0.12 eV/Å. Atoms tagged 0 stayed where the potentials put them, and those tagged 2 moved as one body. The undoped stacks' and crystalline oxides' values were calculated beforehand in the DFT code, with the same PAW files. A threshold shift is the vacuum step of a blank, which is the same stack with a layer of HfO₂, less this stack's.", "check_against_measurements": "This method missed its check: for six elements, differences between mean shifts were 0.32 V off, where 0.25 was allowed and predicting no change gives 0.44. That supports a large change's direction, and not its size. The other quantities are unchecked. Measured with Ti alone, in other stacks: about +0.25 V for 1 nm of its oxide (Maeng et al., Applied Physics Letters 96, 082905, 2010).", "limits": "There is no silicon channel, gate metal or fixed charge, and the layer was put at the interface by hand. The potentials have no explicit long-range electrostatics. PET-MAD's energies favour large dipoles more than r²SCAN's do, so it probably exaggerates differences between layers. The slab's free faces can set its gap. The melt's height is fixed by an assumed volume for each oxide, which the added thickness mostly repeats.", "note": "This is one small glass. Its step scatters from glass to glass by 0.6 to 1.2 V, depending on the layer, so only the mean of many is a prediction. A state's shares are as the DFT code divides it among the atoms, and another division would give other shares.", "zero_of_the_shifts": "The blank only adds HfO₂ to HfO₂, which should shift nothing, yet its vacuum step lies 0.26 ± 0.05 V from that of the stack with no layer, for an unknown cause. So the zero of these shifts is unsure by about that much, and those from the blank were mostly more negative than the measured ones. This layer's mean shift is negative from the blank and positive from the stack with no layer, so the calculation doesn't show which way it moves a threshold.", "threshold_shift_of_all_cells_V": {"mean": -0.029, "standard_error": 0.062, "cells": 127, "mean_from_the_stack_with_no_layer": 0.234}, "r2SCAN": {"vacuum_step_hafnia_less_silica_eV": -2.806, "slab_gap_eV": 1.681, "highest_filled_state_shares": {"O": 0.95, "Si": 0.05, "Hf": 0.0, "Ti": 0.0}, "lowest_empty_state_shares": {"O": 0.21, "Si": 0.01, "Hf": 0.0, "Ti": 0.78}, "threshold_shift_V": 0.42, "largest_force_left_eV_per_angstrom": 0.164, "dopants": {"Ti": {"effective_coordination_number": 4.28, "oxygen_bond_angstrom": 1.859, "share_of_its_oxygens_on_Si": 0.33, "share_of_its_oxygens_on_Hf": 0.48}}, "Si_O_Si_bridges": 42, "oxygens_on_one_Si": 13, "O_O_bonds": 0}, "structure_from_the_learned_potentials": {"cell_angstrom": [10.5, 10.5, 29.0], "elements": "O Si Si Si O O O Si O O O Si Si O Si O Si Si Si O Si O O Si O O O Si Si O O O O O Si O O Si O O Si O O O O Si O O Si O O O O Si O Si O O O Si Si O O Si O O O O O O O O Hf O O Hf O O O O Hf O O Hf Hf O Hf O O O Hf O Hf O O O O O Hf O Hf O O O Hf O O Hf O O Hf Hf O O Hf O O O O Hf Hf O O O O Hf O Hf O O Hf O O O Hf O O O Hf O Hf O O Hf O O Ti O O O O Ti Ti O O Ti O O O O Ti O Ti Ti O O O Ti", "tags": "111000111110010001101110010110011100010110000011001010110000011100100001212122111212211222111112212121112212111121222211221111222212112222221121111111111111111111111111", "positions_angstrom": [[5.648, 4.062, 11.841], [4.147, 3.668, 11.509], [6.03, 7.728, 9.285], [1.159, 3.825, 6.019], [6.919, 7.622, 6.034], [6.469, 1.469, 6.256], [10.434, 4.225, 10.027], [10.016, 4.524, 11.566], [10.326, 1.244, 15.325], [8.229, 9.926, 10.821], [4.199, 10.053, 11.449], [8.874, 3.632, 6.344], [10.361, 4.846, 8.52], [3.369, 0.292, 14.956], [3.841, 4.795, 5.823], [1.033, 4.197, 7.606], [7.846, 0.888, 6.933], [7.108, 0.003, 9.814], [3.693, 9.204, 10.097], [4.77, 3.497, 5.424], [6.602, 9.776, 14.07], [0.118, 0.48, 10.635], [10.041, 6.136, 11.779], [8.081, 8.376, 6.918], [1.217, 0.791, 8.256], [8.607, 3.796, 11.81], [1.856, 8.238, 7.436], [4.022, 9.521, 15.732], [0.918, 10.205, 9.458], [8.982, 2.022, 6.638], [10.392, 9.069, 8.888], [7.074, 6.122, 13.149], [4.319, 7.738, 9.896], [5.914, 0.541, 13.267], [2.26, 1.358, 7.153], [3.602, 4.779, 7.422], [3.718, 9.927, 8.646], [9.596, 10.19, 11.605], [2.317, 4.683, 5.23], [9.251, 0.808, 12.774], [5.206, 0.754, 11.81], [7.567, 8.204, 8.478], [1.594, 2.268, 6.004], [10.159, 4.002, 5.393], [4.715, 6.122, 5.501], [6.066, 3.047, 6.307], [4.741, 7.309, 12.726], [5.947, 9.417, 9.612], [0.318, 7.854, 7.912], [0.245, 6.421, 8.685], [2.056, 9.352, 10.285], [8.157, 9.908, 6.377], [2.932, 4.331, 12.287], [4.162, 3.597, 8.364], [3.188, 8.234, 15.199], [6.336, 7.287, 12.298], [7.372, 3.883, 5.782], [3.384, 2.216, 7.965], [7.768, 0.681, 8.519], [3.17, 9.232, 7.27], [5.41, 7.195, 6.511], [3.938, 3.786, 9.933], [6.628, 7.094, 10.724], [0.016, 7.318, 12.787], [5.585, 6.609, 8.026], [2.811, 0.039, 6.376], [6.269, 1.16, 10.683], [9.612, 7.793, 6.791], [8.996, 4.578, 7.667], [4.389, 8.449, 6.579], [5.712, 3.369, 7.879], [3.543, 5.482, 14.595], [4.122, 0.044, 23.341], [4.115, 2.017, 12.114], [5.594, 0.046, 21.956], [2.883, 10.482, 19.63], [2.829, 8.802, 23.713], [8.114, 7.044, 21.762], [6.575, 0.093, 18.254], [6.908, 8.846, 20.118], [0.47, 1.837, 18.277], [8.118, 3.545, 21.763], [9.372, 0.102, 17.731], [4.122, 3.545, 23.344], [6.706, 5.298, 22.248], [4.135, 9.595, 17.341], [10.228, 6.642, 15.997], [5.589, 7.046, 21.954], [0.023, 1.795, 23.764], [0.022, 8.796, 23.766], [5.612, 8.68, 18.542], [9.737, 7.198, 14.187], [8.408, 3.629, 19.676], [6.96, 1.875, 20.109], [2.105, 5.271, 20.068], [2.869, 0.046, 21.755], [5.27, 8.794, 23.769], [1.57, 8.81, 20.096], [9.374, 3.545, 23.344], [6.9, 7.096, 18.161], [1.456, 5.3, 22.242], [1.638, 1.763, 20.122], [1.666, 7.361, 17.951], [1.887, 3.163, 17.987], [1.459, 1.797, 22.241], [0.338, 7.048, 21.951], [7.203, 3.509, 17.916], [6.709, 1.795, 22.249], [4.784, 3.953, 19.045], [9.475, 1.838, 19.677], [2.752, 7.118, 19.578], [8.418, 6.972, 19.561], [5.594, 3.546, 21.957], [9.468, 5.248, 19.7], [1.458, 8.798, 22.24], [0.343, 0.047, 21.95], [0.021, 5.297, 23.767], [5.267, 5.296, 23.77], [8.59, 3.124, 14.502], [2.922, 3.444, 19.611], [9.372, 7.046, 23.344], [8.12, 0.039, 21.763], [9.695, 3.163, 17.34], [8.627, 5.428, 16.105], [2.846, 3.092, 14.753], [8.174, 0.086, 19.61], [2.867, 3.548, 21.76], [9.377, 0.043, 23.343], [8.08, 5.298, 23.717], [8.083, 1.798, 23.718], [0.324, 8.812, 18.294], [2.827, 5.301, 23.713], [4.114, 1.533, 19.465], [0.953, 5.223, 15.293], [6.708, 8.796, 22.247], [2.862, 7.055, 21.758], [0.342, 3.548, 21.951], [2.83, 1.798, 23.712], [4.119, 7.047, 23.342], [5.271, 1.795, 23.77], [7.142, 4.21, 13.075], [1.503, 0.073, 18.112], [8.08, 8.795, 23.72], [5.703, 2.025, 18.387], [9.549, 7.235, 17.867], [1.339, 1.428, 13.221], [9.462, 10.27, 15.898], [10.229, 8.81, 12.201], [5.386, 5.159, 16.659], [7.921, 10.12, 14.957], [6.942, 5.277, 20.034], [1.95, 4.564, 13.94], [5.776, 5.451, 18.389], [6.917, 8.677, 12.942], [5.543, 9.286, 15.193], [3.339, 7.099, 13.809], [9.393, 8.895, 19.761], [0.039, 8.83, 16.132], [4.125, 8.908, 19.86], [5.945, 3.541, 14.564], [4.601, 3.885, 15.62], [1.629, 6.95, 13.08], [2.947, 1.549, 13.745], [10.032, 2.109, 13.685], [4.503, 6.736, 18.694], [4.808, 2.419, 16.675], [0.375, 3.844, 12.854], [8.376, 3.724, 16.314]]}, "structure_after_r2SCAN": {"cell_angstrom": [10.5, 10.5, 29.0], "elements": "O Si Si Si O O O Si O O O Si Si O Si O Si Si Si O Si O O Si O O O Si Si O O O O O Si O O Si O O Si O O O O Si O O Si O O O O Si O Si O O O Si Si O O Si O O O O O O O O Hf O O Hf O O O O Hf O O Hf Hf O Hf O O O Hf O Hf O O O O O Hf O Hf O O O Hf O O Hf O O Hf Hf O O Hf O O O O Hf Hf O O O O Hf O Hf O O Hf O O O Hf O O O Hf O Hf O O Hf O O Ti O O O O Ti Ti O O Ti O O O O Ti O Ti Ti O O O Ti", "tags": "111000111110010001101110010110011100010110000011001010110000011100100001212122111212211222111112212121112212111121222211221111222212112222221121111111111111111111111111", "positions_angstrom": [[5.267, 4.048, 12.171], [3.917, 3.579, 11.473], [6.034, 7.725, 9.241], [1.159, 3.825, 6.019], [6.919, 7.622, 6.034], [6.469, 1.469, 6.256], [10.346, 4.272, 10.05], [9.735, 4.648, 11.498], [10.022, 1.61, 15.487], [8.136, 10.107, 10.864], [4.184, 9.939, 11.428], [8.874, 3.632, 6.344], [10.361, 4.846, 8.52], [3.278, 0.672, 14.538], [3.841, 4.795, 5.823], [1.033, 4.197, 7.606], [7.846, 0.888, 6.933], [7.029, 0.052, 9.781], [3.653, 9.159, 10.062], [4.77, 3.497, 5.424], [6.365, 9.86, 13.862], [0.08, 0.529, 10.637], [9.636, 6.266, 11.664], [8.081, 8.376, 6.918], [1.217, 0.791, 8.256], [8.338, 3.874, 11.692], [1.856, 8.238, 7.436], [3.666, 9.751, 15.225], [0.882, 10.223, 9.464], [8.982, 2.022, 6.638], [10.392, 9.069, 8.888], [6.997, 6.195, 13.084], [4.288, 7.71, 9.841], [5.865, 0.692, 13.07], [2.26, 1.358, 7.153], [3.602, 4.779, 7.422], [3.718, 9.927, 8.646], [9.519, 10.312, 11.62], [2.317, 4.683, 5.23], [9.157, 0.849, 12.879], [5.058, 0.756, 11.663], [7.567, 8.204, 8.478], [1.594, 2.268, 6.004], [10.159, 4.002, 5.393], [4.715, 6.122, 5.501], [6.066, 3.047, 6.307], [4.673, 7.35, 12.529], [5.94, 9.396, 9.598], [0.318, 7.854, 7.912], [0.245, 6.421, 8.685], [2.023, 9.36, 10.285], [8.157, 9.908, 6.377], [2.592, 3.907, 12.3], [4.162, 3.597, 8.364], [2.711, 8.596, 14.559], [6.284, 7.339, 12.192], [7.372, 3.883, 5.782], [3.384, 2.216, 7.965], [7.768, 0.681, 8.519], [3.17, 9.232, 7.27], [5.41, 7.195, 6.511], [3.938, 3.889, 9.923], [6.621, 7.059, 10.653], [-0.218, 7.373, 12.661], [5.585, 6.609, 8.026], [2.811, 0.039, 6.376], [6.073, 1.209, 10.507], [9.612, 7.793, 6.791], [8.996, 4.578, 7.667], [4.389, 8.449, 6.579], [5.712, 3.369, 7.879], [3.299, 5.725, 14.228], [3.358, 0.377, 23.14], [3.896, 1.926, 11.86], [4.83, 0.378, 21.755], [2.104, 10.85, 19.479], [2.065, 9.135, 23.512], [7.35, 7.376, 21.561], [5.852, 0.436, 18.076], [6.151, 9.146, 19.909], [-0.29, 2.128, 18.022], [7.353, 3.877, 21.562], [8.703, 0.307, 17.569], [3.358, 3.878, 23.143], [5.942, 5.63, 22.047], [3.66, 9.685, 16.826], [9.975, 6.93, 16.042], [4.825, 7.379, 21.753], [-0.741, 2.127, 23.563], [-0.742, 9.129, 23.566], [4.882, 8.963, 18.282], [9.676, 7.326, 14.141], [7.716, 3.91, 19.422], [6.236, 2.235, 19.898], [1.33, 5.602, 19.871], [2.104, 0.379, 21.554], [4.506, 9.126, 23.568], [0.825, 9.093, 19.9], [8.61, 3.877, 23.143], [6.168, 7.361, 17.939], [0.691, 5.632, 22.041], [0.884, 2.113, 19.924], [0.901, 7.577, 17.713], [1.066, 3.516, 17.782], [0.695, 2.13, 22.04], [-0.426, 7.381, 21.75], [6.398, 4.044, 17.779], [5.945, 2.128, 22.048], [4.012, 4.25, 18.908], [8.764, 2.068, 19.534], [2.016, 7.421, 19.371], [7.66, 7.3, 19.367], [4.83, 3.879, 21.756], [8.707, 5.577, 19.511], [0.694, 9.13, 22.038], [-0.421, 0.379, 21.749], [-0.744, 5.629, 23.566], [4.503, 5.629, 23.569], [8.331, 3.33, 14.434], [2.126, 3.777, 19.392], [8.608, 7.378, 23.143], [7.356, 0.372, 21.562], [8.741, 3.371, 17.383], [8.346, 5.697, 15.983], [2.476, 3.421, 14.763], [7.439, 0.397, 19.421], [2.102, 3.88, 21.559], [8.612, 0.376, 23.142], [7.316, 5.63, 23.516], [7.319, 2.13, 23.518], [-0.424, 9.141, 18.204], [2.062, 5.634, 23.512], [3.328, 1.848, 19.12], [0.75, 5.495, 15.333], [5.943, 9.128, 22.046], [2.098, 7.388, 21.557], [-0.423, 3.88, 21.75], [2.066, 2.131, 23.511], [3.355, 7.38, 23.141], [4.506, 2.128, 23.569], [6.964, 4.296, 13.056], [0.804, 0.366, 17.94], [7.316, 9.128, 23.519], [4.997, 2.372, 18.205], [8.836, 7.604, 17.705], [1.015, 1.664, 13.206], [9.059, 10.553, 15.763], [10.134, 8.895, 12.138], [4.411, 5.544, 16.587], [7.536, 10.277, 14.891], [6.194, 5.62, 19.894], [1.564, 4.887, 13.897], [5.071, 5.719, 18.298], [6.839, 8.746, 12.809], [5.168, 9.307, 14.781], [3.116, 7.296, 13.382], [8.646, 9.214, 19.65], [-0.422, 9.12, 16.021], [3.339, 9.295, 19.507], [6.031, 4.146, 14.927], [4.248, 4.25, 15.428], [1.375, 6.792, 12.783], [2.648, 2.049, 13.521], [9.811, 2.29, 13.735], [3.817, 7.037, 18.678], [4.348, 2.734, 16.401], [0.041, 4.103, 12.877], [7.674, 4.125, 16.098]]}, "run_times": ["melt and quench of 2 cells with the learned potential PET-MAD, 64 runs (168 atoms): 2,288 to 5,323 s each on 4 vCPUs (AMD EPYC, Intel Xeon).", "r²SCAN relaxation, 128 runs (168 atoms): 71 to 881 s each on 16 vCPUs (AMD EPYC, Intel Xeon).", "HSE06 single point, 4 runs (168 atoms): 429 to 846 s each on 16 vCPUs (AMD EPYC, Intel Xeon)."]}